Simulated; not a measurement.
{"formula": "Sc3Ga2Al4", "space_group": "C2/m", "property": "optical response and colour of a metal", "method": {"name": "r²SCAN", "program": "dft", "known_error": "In our tests on 21 metals, its reflectance near 633 nm missed the measured one by 4 percentage points in the median, but by 19 to 28 in copper, TiN and AuAl₂, and in an earlier test by 38 in VN."}, "notes": ["The spectrum is that of independent particles, without local fields or spin–orbit coupling. The free electrons' damping isn't calculated, but taken as 0.1 eV. The transitions between bands are smeared by 0.1 eV, and their lifetimes, which would smooth peaks and dips, are left out.", "A reflectance is a flat surface's at normal incidence, and the colour is that of its mirror reflection in daylight. They and ε are means over polarisations. The film is free-standing and has that mean ε, and the sunlight is AM1.5G. The sphere is far smaller than the wavelength, and a value for a range is a mean over photon energy. The dip is the lowest clear local minimum from 390 to 750 nm, and its place is only rough.", "The lowest plasmon is taken as the first energy at which ε₁ rises through zero with an ε₂ under 2, or under 5 if that zero is sharp. The strongest peak of energy loss can lie far higher. Over 8 eV ε₁ often grazes zero, so the plasmon can be many eV wide, and another zero could have counted. Its energy hasn't been tested against measurement."], "structure": {"cell": {"a": 9.972, "b": 4.388, "c": 8.258, "beta": 116.9}, "sites": [["Sc", "2a", 0, 0, 0], ["Sc", "4i", 0.3321, 0, 0.3354], ["Ga", "4i", 0.3882, 0, 0.721], ["Al", "4i", 0.0489, 0, 0.3813], ["Al", "4i", 0.2731, 0, 0.9381]], "relaxed_in": "r²SCAN", "starting_structure": "a calculated one from the Alexandria database"}, "values": {"unscreened_plasma_energy_of_free_electrons_eV": 4.37, "least_unscreened_plasma_energy_over_polarisations_eV": 3.58, "polarisation_of_plasmon_and_onset": "in the direction in which the crystal conducts best", "lowest_plasmon_eV": 15.05, "interband_onset_eV": null, "reflectance_percent": {"450 nm": 51, "550 nm": 49, "633 nm": 55, "650 nm": 56}, "permittivity_at_633_nm": {"ε1": -0.63, "ε2": 21}, "dip_in_reflectance": {"wavelength_nm": 520, "reflectance_percent": 49}, "interband_ε2": {"0.5 eV": 29, "0.75 eV": 27, "1 eV": 29, "1.25 eV": 29, "1.5 eV": 28, "2 eV": 20, "3 eV": 19, "5 eV": 9.0}, "plasmonic_quality_−ε1/ε2_at_633_nm": 0.03, "colour_CIELAB": {"L*": 76, "a*": 4, "b*": 0, "C*": 4}, "sunlight_absorbed_by_an_opaque_piece_percent": 43, "daylight_through_a_10_nm_film_percent": 24, "width_of_hyperbolic_range_eV": 0.0, "absorption_of_a_small_sphere_in_water_um2_per_um3": {"400 to 700 nm": 13, "700 to 1350 nm": 4.7}, "mean_interband_ε2_from_800_to_2500_nm": 28}, "ground_state": {"method": "r²SCAN", "program": "dft", "energy_above_hull_meV_per_atom": 33, "magnetic_order": "none"}, "notes_on_the_results": {"notes": ["The free electrons' plasma energy is 4.37 eV (5.5 at 50° from a, 3.7 along b and 3.6 at 24° from c). The plasmon is given for light polarised in the direction in which the crystal conducts best. That polarisation's ε₁ first rises through zero at 2.14 eV, but with an ε₂ of 15 that is too damped to count as a plasmon. The lowest zero that is sharp, or has little loss, is the plasmon at 15.05 eV.", "For light polarised in the direction in which the crystal conducts best, the ε₂ of the transitions between bands is already over 1 at 0.3 eV, the lowest energy that is looked at, so no onset is given. A clear window, in which it stays under 1 just above the plasmon, is looked for only where the plasmon lies under 5 eV.", "At 633 nm, by axis, ε is −2.4 + 16i at 42° from a, 0.17 + 24i along b and 0.33 + 23i at 15° from c. Depending on the polarisation, the reflectance runs from 53 to 56%, a contrast of 3 points.", "The absorption of a small sphere of it in water has no strong, clear peak between 0.5 and 5 eV, but rises to 52 μm² per μm³ by 5 eV. The sphere's plasmon needs ε₁ near −3.5 and a small ε₂.", "From 0.70 eV to 2.13 eV, ε₁ is negative for one polarisation and positive for another, and that is the widest of several such stretches. But to count as hyperbolic it has to be larger in size than ε₂ in both, and no such range is 0.05 eV wide. Within that stretch it comes nearest at 1.05 eV, where ε is −9.2 + 29i at 48° from a and 9.7 + 31i along b."]}, "run_times": {"this_property": ["r²SCAN single point with independent-particle optics (9 atoms, 400 k-points, 200-point k-mesh for the optics, 100 bands, k·p interpolation between the k-points): 2.1 min on 4 vCPUs (AMD EPYC)."]}}